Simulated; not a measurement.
{"formula": "Sn(OH)Br", "space_group": "C2/m", "property": "refractive index and optical absorption", "method": {"name": "r²SCAN+rVV10 by independent particles, moved to HSE06's gap, without excitons, local fields, phonons or spin–orbit coupling", "program": "dft", "known_error": "In our tests on 54 crystals with direct gaps over 1.2 eV, it missed the refractive index measured below the gap by 3% on average, while Abbe numbers were about a quarter too high, and absorption near the edge was often only half the measured."}, "notes": ["Local fields would lower the index and the absorption most for light polarised perpendicular to its layers. In our tests on four layered semiconductors, that index less the one within the layers was 0.2 to 0.6 too high, so a large birefringence may be half the real one, and a small one many times too small or of the wrong sign.", "The onsets share the error of HSE06's gap. In our tests on 31 oxides and halides of Zn, Cd, Ga, In, Ge, Sn or Sb, HSE06's gap was nearly always narrower than the measured one, by 0.55 eV on average.", "Coordinates of k are in the reciprocal axes of the conventional cell.", "The remaining notes are on the crystal's structure and ground state.", "The gap in r²SCAN+rVV10 is typically 20 to 30% too narrow, by our tests."], "structure": {"cell": {"a": 11.318, "b": 3.935, "c": 7.687, "beta": 120.89}, "sites": [["Sn", "4i", 0.1555, 0, 0.259], ["O", "4i", 0.2089, 0, 0.5778], ["H", "4i", 0.1323, 0, 0.6012], ["Br", "4i", 0.4395, 0, 0.216]], "relaxed_in": "r²SCAN+rVV10", "starting_structure": "a calculated one, made by putting other elements into a structure from the Materials Project or the Crystallography Open Database and relaxing it with the learned potential PET-OMat"}, "values": {"refractive_index_at_long_wavelengths": 2.27, "electronic_permittivity": 5.15, "refractive_index_at_589_nm": 2.41, "refractive_index_at_589_nm_by_polarisation": {"nearly perpendicular to the ab plane": 2.16, "along b": 2.38, "at 6° from a": 2.67}, "birefringence_at_long_wavelengths": 0.377, "birefringence_at_589_nm": 0.509, "abbe_number": 11, "onset_of_direct_absorption_at_1_per_μm_eV": 2.86, "onset_above_band_gap_eV": 0.05, "onset_of_direct_absorption_at_10_per_μm_eV": 3.42, "direct_absorption_at_589_nm_per_μm": 0, "efficiency_of_an_ideal_solar_cell_0.5_μm_thick_by_direct_absorption_percent": 6.1}, "ground_state": {"method": "r²SCAN+rVV10", "program": "dft", "energy_above_hull_meV_per_atom": 6, "magnetic_order": "none"}, "notes_on_the_results": {"notes": ["Every transition is moved up by 0.45 eV, which makes the least direct gap 2.84 eV, as in HSE06. The band gap in HSE06 is 2.81 eV, and without phonons nothing is absorbed between the two.", "The transition across r²SCAN+rVV10's least direct gap, at a point near k = (1.03, 0, −0.37), is allowed: its Kane energy 2|p|²/m is 1.57 eV, as a mean over polarisations.", "Some polarisation reaches 1 per μm at 2.84 eV, and at 3.85 eV all of them do, a spread of 1.01 eV. The first polarisation lies perpendicular to the bc plane and the last along b, 90° apart.", "Up to 10 eV, the mean ε₂, smoothed by 0.1 eV, has peaks of 7.0 at 4.8 eV and 8.0 at 6.3 eV.", "Sunlight (AM1.5G) offers 3.0 mA/cm² above the band gap of 2.81 eV, of which a film 500 nm thick on a mirror, with no reflection at its front, absorbs 2.6. With only the radiative loss of a perfect absorber with that gap, a film's efficiency would be 6.1%."]}, "run_times": {"this_property": ["HSE06 single point with band energies (8 atoms, 72 k-points, bands at 5 k-points): 10 s on 16 vCPUs (Intel Xeon).", "r²SCAN+rVV10 single point with independent-particle optics (8 atoms, 108 k-points, 58 bands, k·p interpolation between the k-points): 50 s on 4 vCPUs (Intel Xeon).", "r²SCAN+rVV10 single point with independent-particle optics (8 atoms, 108 k-points, 1 k-point for the optics, 14 empty bands): 29 s on 4 vCPUs (Intel Xeon).", "Together these used 7.9 vCPU-minutes."]}}